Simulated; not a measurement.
{"formula": "Mg2SnSiP4", "space_group": "I-4", "property": "point defect", "of": {"defect": "Al on Si's site"}, "method": {"name": "HSE06 supercell at one k-point, with the atoms held where r²SCAN left them after a search in PBEsol, and corrected for its size", "program": "VASP 6.6.1, with our DFT code for the band gap and the permittivities, and pydefect 0.10.1 for the correction", "known_error": "Only two deep acceptors' levels were checked, which were 0.06 and 0.13 eV deeper than measured; it binds localised holes less deeply than our study in r²SCAN, by up to 2 eV in the widest gaps."}, "notes": ["Charges from +3 to −1 were calculated, in a supercell of 48 atoms whose images lie 10.7 Å apart. There, at one mean-value k-point, away from Γ, VASP relaxed 13 defect structures with PBEsol, and then, with r²SCAN, the best at each charge that the defect held. A relaxation stops, often at its first step in the second functional, once it is predicted to gain under 4 meV more in the first or 8 meV in the second, and that gain is counted. One that runs out of steps may have up to 50 meV left. The size correction (after Kumagai and Oba) uses a static permittivity of 10.3 to 10.9 by axis.", "VASP then ran HSE06 on three of the defect's structures and on the perfect cell, with the atoms held. Those are the states that were stable in r²SCAN or might become so, and the hybrid hasn't tested any other charge. The valence-band top is the perfect cell's highest level, moved by r²SCAN's step from its k-point to the true top, and the gap of 2.3 eV is HSE06's by our DFT code. These values leave out spin–orbit coupling, which hardly changes the ground state's gap.", "Only the nearest neighbours are listed, so longer bonds may be left out.", "The remaining notes are on the crystal's structure and ground state.", "The gap in r²SCAN is typically 20 to 30% too narrow, by our tests."], "caution": "Some of these results are doubtful; see the notes after them.", "values": {"host_band_gap_eV": 2.34, "stable_charges": [0, -1], "further_charges_may_be_stable": true, "transition_levels": [{"charges": "0/-1", "above_valence_band_eV": null, "below_conduction_band_eV": null}]}, "structure": {"cell": {"a": 5.8, "c": 10.888}, "sites": [["Mg", "2a", 0, 0, 0], ["Mg", "2c", 0, 0.5, 0.25], ["Sn", "2b", 0, 0, 0.5], ["Si", "2d", 0, 0.5, 0.75], ["P", "8g", 0.2287, 0.273, 0.8661]], "relaxed_in": "r²SCAN", "starting_structure": "a calculated one from the Open Quantum Materials Database"}, "ground_state": {"method": "r²SCAN", "program": "our DFT code", "energy_above_hull_meV_per_atom": 4, "magnetic_order": "none"}, "notes_on_the_results": {"notes": ["As the Fermi level rises through the gap, the defect's charge goes from 0 to −1. (0/−1) isn't settled: at a charge of 0, the study in r²SCAN, with self-interaction taken out, traps its hole, and the hybrid binds it less than that study does, and by under 0.6 eV if at all, on a structure from that study. It isn't known whether the defect can turn positive.", "Counting from the valence-band top, the study from r²SCAN's energies, in the same gap, has (0/−1) at 0.38 eV. That study's energy at a charge of 0 isn't plain r²SCAN's, whose self-interaction tends to spread a carrier. The trapped hole's energy is taken from its orbital, as calculated in the same structure without that carrier.", "At a charge of −1, it has 4 P at 2.35 Å, where Si had 4 P at 2.26 Å.", "With self-interaction taken out, the study in r²SCAN traps a hole 0.38 eV from the valence-band top, at a charge of 0. Methods can differ by half an eV or more on such a carrier, even on one structure.", "These further numbers aren't settled. A state at a charge of 0 isn't counted, since a carrier is bound less than in r²SCAN with its self-interaction taken out. If it is counted, then by HSE06's own states, at 0 and −1, (0/−1) lies 0.28 eV above the valence-band top.", "No starting structure put a second hole into the first one's distortion, so a state with two may lie lower than any here, which would deepen its level or add one."]}, "run_times": {"this_property": ["Our DFT code, r²SCAN single point (8 atoms, 4×4×4 k-mesh): 6 s on 4 vCPUs (AMD EPYC).", "Our DFT code, HSE06 single point with band energies (8 atoms, 4×4×4 k-mesh, bands at 2 k-points): 41 s on 16 vCPUs (AMD EPYC).", "Our DFT code, r²SCAN single point with band energies (8 atoms, 5×5×5 k-mesh, bands at 4 k-points): 9 s on 4 vCPUs (AMD EPYC).", "Our DFT code, r²SCAN DFPT Γ-point phonons, permittivity and Born charges with their ground state (8 atoms, 75 k-points, further k-points of its own for the field's response): 23 s on 16 vCPUs (AMD EPYC).", "pydefect, finite-size charge corrections, 18 runs: 2 to 3 s each on 4 vCPUs (AMD EPYC), summing to 44 s.", "Its runs, timed or not, include those on the perfect crystal, and the semilocal search for the defect's structures."]}}